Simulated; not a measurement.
{"formula": "CaY2F8", "space_group": "Fmm2", "property": "Seebeck coefficient against doping and temperature", "of": {"carriers": "electrons"}, "method": {"name": "Boltzmann equation at a constant relaxation time, on r²SCAN's bands with spin–orbit coupling", "program": "The DFT code and BoltzTraP2 26.3.1", "known_error": "In our only tests with gaps over 1 eV in r²SCAN, on three oxides and TiCoSb, whose gaps reach 2.2 eV, it fell short of all 14 measured coefficients, typically by a third."}, "notes": ["BoltzTraP2 interpolated the bands from 98 k-points that symmetry leaves distinct, and misses further points near the edges by about 1 meV.", "Each mass is that of one parabolic band with as many electrons and the same conductivity or Seebeck coefficient.", "The values without an axis are for grains of all orientations side by side.", "While one sign of carrier conducts, the coefficient depends on how the relaxation time changes with energy, and not on its length. The second set of values has scattering in proportion to the density of states, which in doped crystals missed measurements by more, nearly always falling short, and sometimes had the wrong sign.", "The highest power factor is sought among the dopings of 10¹⁷ to 10²¹ per cm³ that give the coefficient the carriers' own sign, and leave the Fermi level within 0.5 eV of the gap.", "Doping only moves the Fermi level in the static crystal's bands, which is crude at 10²¹ per cm³. Phonon drag and polarons are left out, and whether the crystal can be so doped or so heated isn't calculated.", "The remaining notes are on the crystal's structure and ground state.", "The gap of a halide in r²SCAN is typically 25 to 35% too narrow, by our tests."], "values": {"net_doping_per_cm3": [1e+18, 1e+19, 1e+20, 1e+21], "seebeck_coefficient_microvolt_per_K": {"300 K": [-435, -242, -86, -24], "600 K": [-526, -330, -149, -53], "900 K": [-586, -389, -203, -85]}, "seebeck_coefficient_with_scattering_by_density_of_states_microvolt_per_K": {"300 K": [-385, -196, -57, 70], "600 K": [-476, -280, -107, 41], "900 K": [-529, -332, -146, 12]}, "seebeck_coefficient_by_axis_microvolt_per_K": {"a": {"300 K": [-435, -242, -85, -5], "600 K": [-524, -328, -146, -23], "900 K": [-578, -381, -192, -53]}, "b": {"300 K": [-434, -242, -87, -7], "600 K": [-526, -330, -149, -29], "900 K": [-582, -384, -196, -61]}, "c": {"300 K": [-435, -242, -85, -49], "600 K": [-528, -332, -152, -89], "900 K": [-598, -401, -218, -121]}}, "conductivity_over_relaxation_time_1e18_per_ohm_m_s": {"300 K": [0.043, 0.43, 4.2, 25], "600 K": [0.042, 0.42, 4.0, 23], "900 K": [0.037, 0.37, 3.5, 19]}, "conductivity_over_relaxation_time_by_axis_1e18_per_ohm_m_s": {"a": {"300 K": [0.045, 0.44, 4.3, 22], "600 K": [0.043, 0.42, 4.1, 20], "900 K": [0.037, 0.37, 3.4, 16]}, "b": {"300 K": [0.04, 0.4, 3.9, 21], "600 K": [0.039, 0.39, 3.8, 19], "900 K": [0.034, 0.34, 3.2, 16]}, "c": {"300 K": [0.045, 0.45, 4.4, 32], "600 K": [0.044, 0.43, 4.2, 30], "900 K": [0.04, 0.4, 3.8, 26]}}, "fermi_level_above_the_conduction_band_bottom_eV": {"300 K": [-0.06, 0.0, 0.12, 0.43], "600 K": [-0.19, -0.06, 0.1, 0.39], "900 K": [-0.34, -0.15, 0.05, 0.34]}, "conductivity_mass_in_electron_masses": {"300 K": [0.65, 0.65, 0.68, 1.1], "600 K": [0.68, 0.68, 0.7, 1.2], "900 K": [0.76, 0.77, 0.81, 1.4]}, "seebeck_mass_in_electron_masses": {"300 K": [0.63, 0.64, 0.65, 0.8], "600 K": [0.64, 0.65, 0.65, 0.9], "900 K": [0.68, 0.69, 0.71, 1.0]}, "highest_power_factor_over_relaxation_time_1e10_W_per_m_K2_s": {"300 K": 3.3, "600 K": 9.0, "900 K": 16}, "doping_at_that_power_factor_per_cm3": {"300 K": 5e+19, "600 K": 1e+20, "900 K": 3e+20}, "seebeck_coefficient_at_that_power_factor_microvolt_per_K": {"300 K": -129, "600 K": -136, "900 K": -141}, "gap_of_these_bands_eV": 8.11}, "structure": {"cell": {"a": 7.135, "b": 10.721, "c": 8.369}, "sites": [["Ca", "4a", 0, 0, 0], ["Y", "8c", 0, 0.1791, 0.4068], ["F", "4a", 0, 0, 0.2593], ["F", "4a", 0, 0, 0.5527], ["F", "8c", 0, 0.2281, 0.1462], ["F", "16e", 0.1922, 0.1404, 0.8957]], "relaxed_in": "r²SCAN", "starting_structure": "a calculated one from the Alexandria database"}, "ground_state": {"method": "r²SCAN", "program": "dft", "energy_above_hull_meV_per_atom": 52, "magnetic_order": "none"}, "notes_on_the_results": {"notes": ["The bands have a gap of 8.11 eV, against a gap of 8.11 eV without spin–orbit coupling.", "Within 0.3 eV of their bottom, the conduction bands have minima at Γ (one valley)."]}, "run_times": {"this_property": ["r²SCAN+SOC single point with band energies, 3 runs (11 atoms, 75 k-points): from 8 s (bands at 21 k-points) to 24 s (bands at 48 k-points) on 16 vCPUs, summing to 50 s.", "BoltzTraP2, band interpolation and Boltzmann transport (11 atoms, 30 bands, 98 irreducible k-points): 9 s on 4 vCPUs (AMD EPYC).", "BoltzTraP2, band interpolation and search for valleys (11 atoms, 30 bands, 98 irreducible k-points): 2 s on 4 vCPUs (AMD EPYC).", "Together these used 14 vCPU-minutes."]}}